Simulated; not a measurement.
{"film": "amorphous In₂O₃", "defect": "an oxygen vacancy", "series": "Oxygen vacancies in amorphous In₂O₃, from site to site", "method": "Plane-wave PAW DFT in our DFT code, at the one k-point (¼, ¼, ¼) and at the film's own fixed lattice. r²SCAN found the structures, with the middle of a smooth cutoff at 330 eV in the searches and then at 540 eV. HSE06, DD-PBE0 and HISS are single points at those structures, at 510 eV. DD-PBE0 has 1/ε∞ = 0.243 of exact exchange, by the film's calculated ε∞, and HISS is a double range-separated hybrid. An even number of electrons was relaxed without spin, and then tested for a lower magnetic state in r²SCAN, but in the hybrids only at saddles with a narrow gap. \"HSE06, relaxed\" is no single point, but has each structure converged again in HSE06. At each charge DFT relaxed starting structures about the site, and for a full shell that stayed there a learned potential proposed more. The lowest form at the site was taken, which needn't be the lowest in the cell. Where hops were searched, it then settled, step by step, into any lower minimum that it reaches with its electrons kept, either over less than 0.2 eV or, if that minimum is no hop away, by a way no higher than its lowest hop. Values are for the settled form unless they say otherwise. A vacancy lies at that O site of the perfect film which is left over when all O are matched to those by the least movement, so it can move while trapped electrons stay on some of the same metals. An ionised one often settles at another site, and its main level then includes that move. Annealing, which wasn't done, would let an ionised one find lower sites and the glass close up further about it, and so raise its levels. A formation energy has the Fermi level at the conduction edge, counts O from ½O₂ and H from ½H₂ at rest, and has Kumagai and Oba's correction for a charge's images. A level (q/q′) is the Fermi level at which those charges tie. Levels are counted from the same method's conduction edge in the perfect cell, with its atoms at rest, so a negative one is in the gap and a positive one in the band. That edge is at Γ, from a 2×2×2 mesh. Electrons that spread over more than a quarter of the atoms are the band's, and give no value. Atoms' shares and charges, lengths and harmonic wavenumbers are r²SCAN's. A free energy adds the ideal gas and three modes for each atom that comes or goes, and no other change in the film's vibrations or edges. To see whether the glass itself had relaxed, each full shell's form was undone, with any missing O put back in the best of up to 25 holes. A form one hop away wasn't, and may include such a gain. It's the end of one of the lowest few hops, and others may end lower. In, Ga and Zn count as bonded to O within 2.65, 2.35 and 2.5 Å, and to H within 2.45, 2.2 and 2.25. A bond to O is broken or made if it passes that by 0.15 Å on both sides. Coordinates are in Å from the O, the vacant site, the H or the middle of two H.", "film's_making": "The film is modelled by 7 cubic, periodic and stoichiometric cells of 180 atoms, with no surface and no hydrogen of their own. A learned potential cooled each from a melt, at 30 K/ps from 1,900 to 700 K, at no pressure. Most compositions were cooled more slowly, but those like this one then tend to crystallise. 5 more of this film's cells were dropped for beginning to crystallise. r²SCAN relaxed the cells to zero pressure, though a cube keeps a shear stress of about 1 GPa, and aged them: it put a vacancy (neutral, and +2) or a proton at each O, or a hydride beside each metal atom, relaxed, undid that and relaxed again, and kept any form that was over 0.04 eV lower with no O–O or metal–metal bond. A wider search can still find lower ones. A sputtered or ALD film isn't made so, and its structure may differ.", "known_errors": "At 34 sites r²SCAN's search was repeated with twice the effort and another seed. Of their 60 forms, 49 kept their energy within 0.05 eV. Seven came out lower, by up to 0.4 eV (about 30% of r²SCAN's gap), and four higher, by up to 0.75. Forms in five compositions were relaxed again in cells eight times as large, in r²SCAN at the lower cutoff and with no new search. Some bare vacancies then gave their electrons to the band, and fell by 0.4 to 1.5 eV (30% of r²SCAN's gap or more), so the small cell can hold forms that a film wouldn't. They were all three neutral ones whose filled level lay within 0.3 eV of the conduction edge, three of 13 from there to 0.7, and seven of nine at +1 within 0.6, but none of 13 deeper forms. With electrons kept at the defect, 39 levels moved by 0.05 eV (root mean square; 4% of that gap), and 81 formation energies by 0.06, but 20 others, in which more than five atoms move over 0.5 Å, by 0.18 (15%). At the same structures, 16 r²SCAN levels differed in VASP by 0.04 eV, and 40 formation energies by 0.07 (root mean squares; 3 and 5% of the gap). From each method's conduction edge, 29 levels lay on average 0.57 eV higher in r²SCAN than in the RPA with G₀W₀'s edge, and 0.40 higher in HSE06 (19 and 14% of G₀W₀'s gap). DD-PBE0's and HISS's differed from the RPA's by 2 and 5% of it (root mean squares), though their gaps are 17% wider. Where the ionised vacancy barely stays at its site, how far it settles depends on the search. ", "lab_check": "We found no measured thermodynamic level or formation energy of this defect in an amorphous film, so those and their trends with composition are unchecked. In crystalline ZnO, each method makes the vacancy deep, with no stable +1 charge, as is observed. Its filled level's depth there was 32% (1.0 eV) less than its absorption peak's energy in HSE06, which misses our bar of 0.8 eV, and 9 to 11% less in DD-PBE0 and HISS. With no bar set, 53 neutral vacancies' filled levels in amorphous InGaZnO₄ were compared with the mean optical depths of states in two sorts of transistor, which were put down to vacancies only by comparison with DFT. On average HSE06's were 17 and 31% too shallow, DD-PBE0's 36 and 13% too deep, and HISS's within 15%. HSE06's gap of amorphous InGaZnO₄ is 21% under measured ones, and DD-PBE0's and HISS's are 8 to 9% over.", "cell": {"atoms": "In72 O108", "side_Å": 13.55, "film's_density_g/cm³": 6.77}, "site": "cell 2, site 161 (In4), an O that was chosen at random, apart from its cell's others", "that_O_in_the_perfect_film": {"its_metals_(and_how_many_O_each_has)": "In at 2.06 Å (4 O), In at 2.16 Å (6 O), In at 2.19 Å (6 O), In at 2.22 Å (5 O)", "Bader_charge_e": -1.29, "electron's_potential_energy_over_the_mean_at_O_eV": -0.5, "atoms_within_3.5_Å_xyz": "O 0.00 0.00 0.00; In 0.79 1.06 -1.59; In -1.89 -0.75 0.72; In 0.94 0.94 1.74; In 0.90 -2.03 0.06; O 1.78 -1.17 1.78; O -0.64 -2.34 1.50; O -1.28 0.45 2.54; O -0.11 -2.49 -1.67; O 2.47 1.68 0.38; O 2.06 -0.30 -2.37; O -3.07 0.21 -0.82; O -0.82 0.99 -3.01; O 0.09 2.91 1.53"}, "cell's_gap_eV": {"r²SCAN": 1.09, "HSE06": 2.04, "DD-PBE0": 2.66, "HISS": 2.96, "HSE06, relaxed": 2.1}, "calculated_static_permittivity_in_the_correction": 15.9, "charges": [{"charge": "+2", "starting_structures": "27, of which 3 went to another place or bonding", "film's_change": {"furthest_move": "O by 1.27 Å", "move_over_0.5_Å": "7 O and 4 In", "bonds_broken": "6 In–O", "bonds_made": "9 In–O"}, "atoms_within_3.5_Å_xyz": "O -0.76 0.77 1.41; In -1.88 -0.79 0.50; In 1.26 0.69 1.65; O 1.74 -1.38 1.57; O -0.20 -2.32 -1.51; O -0.76 -2.27 1.50; In 0.85 -2.73 0.20; In 0.81 1.28 -2.55; O 2.00 -0.32 -2.27; O -3.04 0.27 -0.92; O 2.61 1.77 0.59", "formation_energy_eV": {"r²SCAN": 2.81, "HSE06": 2.95, "DD-PBE0": 3.51, "HISS": 4.21, "HSE06, relaxed": 2.99}, "of_which_the_images'_correction_in_r²SCAN_eV": 0.24, "a_lower_form_one_hop_away": {"hop": "the vacancy moves", "barrier_in_r²SCAN_eV": 0.99, "formation_energy_eV": {"r²SCAN": 1.36, "HSE06": 1.45, "DD-PBE0": 2.01, "HISS": 2.48, "HSE06, relaxed": 1.51}}}, {"charge": "+1", "starting_structures": "6, of which 1 gave electrons to the conduction band", "trapped_electrons": {"of_the_highest_filled_level": "In with 3 O has 27% (and gains 0.45 e)"}, "film's_change": {"furthest_move": "O by 0.60 Å", "move_over_0.5_Å": "3 O and 1 In", "bonds_broken": "3 In–O", "bonds_made": "4 In–O"}, "trapped_electrons'_Kohn–Sham_level_eV": {"r²SCAN": -0.31, "HSE06": -0.74, "DD-PBE0": -1.33, "HISS": -1.28, "HSE06, relaxed": -0.8}, "formation_energy_eV": {"r²SCAN": 3.51, "HSE06": 3.53, "DD-PBE0": 3.82, "HISS": 4.48, "HSE06, relaxed": 3.56}, "of_which_the_images'_correction_in_r²SCAN_eV": 0.07}, {"charge": "0", "starting_structures": "35, of which 6 gave electrons to the conduction band", "trapped_electrons": {"of_the_highest_filled_level": "In with 3 O has 24% (and gains 0.75 e), In with 5 O has 7% (and gains 0.23 e)", "closest_of_those_metals": "In–In at 3.33 Å, against 3.97 in the perfect film"}, "film's_change": {"furthest_move": "O by 0.59 Å", "move_over_0.5_Å": "2 O and 1 In", "bonds_broken": "2 In–O", "bonds_made": "3 In–O"}, "atoms_within_3.5_Å_xyz": "In 0.40 0.82 -1.34; In -1.86 -0.70 0.58; In 0.95 0.87 1.70; O 1.71 -1.30 1.57; O -1.17 0.43 2.36; In 0.83 -2.58 0.13; O -0.75 -2.29 1.48; O -0.19 -2.38 -1.63; O 2.49 1.63 0.45; O 1.86 -0.24 -2.40; O -3.10 0.26 -0.90; O 0.14 2.88 1.57; O -1.00 0.95 -3.03", "trapped_electrons'_Kohn–Sham_level_eV": {"r²SCAN": -0.3, "HSE06": -0.74, "DD-PBE0": -1.33, "HISS": -1.19, "HSE06, relaxed": -0.81}, "formation_energy_eV": {"r²SCAN": 3.56, "HSE06": 3.39, "DD-PBE0": 3.4, "HISS": 4.02, "HSE06, relaxed": 3.36}, "a_lower_form_one_hop_away": {"hop": "the vacancy moves", "barrier_in_r²SCAN_eV": 1.11, "formation_energy_eV": {"r²SCAN": 2.57, "HSE06": 2.4, "DD-PBE0": 2.4, "HISS": 2.86, "HSE06, relaxed": 2.4}}}], "level_(+2/0)_from_the_conduction_edge_eV": {"r²SCAN": 0.38, "HSE06": 0.22, "DD-PBE0": -0.05, "HISS": -0.1, "HSE06, relaxed": 0.18}, "that_level_with_the_lower_forms_one_hop_away_eV": {"r²SCAN": 0.6, "HSE06": 0.47, "DD-PBE0": 0.19, "HISS": 0.19, "HSE06, relaxed": 0.44}, "stable_charge_at_the_conduction_edge,_before_any_hop": {"r²SCAN": "+2", "HSE06": "+2", "DD-PBE0": "0", "HISS": "0", "HSE06, relaxed": "+2"}, "those_methods_agree_on_it": false, "levels_with_every_charge_at_the_chosen_site_eV": {"(+2/+1)": {"r²SCAN": 0.71, "HSE06": 0.58, "DD-PBE0": 0.31, "HISS": 0.27, "HSE06, relaxed": 0.56}, "(+1/0)": {"r²SCAN": 0.05, "HSE06": -0.14, "DD-PBE0": -0.42, "HISS": -0.46, "HSE06, relaxed": -0.2}}, "correlation_energy_U_there,_the_second_electron's_level_less_the_first's_eV": {"r²SCAN": -0.66, "HSE06": -0.72, "DD-PBE0": -0.72, "HISS": -0.73, "HSE06, relaxed": -0.76}, "notes": ["At charge +1, in r²SCAN, the highest filled level lies over the conduction edge or within 0.6 eV of it, so in a larger cell the band may take its electrons.", "At charge 0, in r²SCAN, the highest filled level lies over the conduction edge or within 0.3 eV of it, so in a larger cell the band may take its electrons.", "In DD-PBE0 and HISS, the other charge is the stable one after that hop."], "note_on_the_runs": "A run of rough relaxations has up to four, with the time of all and the steps of the longest.", "run_times": ["rough r²SCAN relaxations of a search, in our DFT code, 36 runs (179 to 180 atoms): 54 to 813 s each on 8 vCPUs (AMD EPYC).", "relaxations with a learned potential, and not DFT, 2 runs (179 atoms): 7 to 8 s each on one shared H100.", "r²SCAN relaxation and single point, in our DFT code, 6 runs (179 to 180 atoms): 180 to 491 s each on 8 vCPUs (AMD EPYC).", "single points in HSE06, DD-PBE0, HISS, with the search for lower states, in our DFT code, 4 runs (179 to 180 atoms): 42 to 107 s each on one H200.", "HSE06 relaxation and single point, in our DFT code, 4 runs (179 to 180 atoms): 24 to 48 s each on one H200.", "rough r²SCAN relaxations of a search, in our DFT code, 3 runs (179 atoms): 185 to 222 s each on 4 vCPUs (AMD EPYC).", "the molecule O₂ in each method, in our DFT code (2 atoms): 53 s on one H200.", "r²SCAN force constants by finite differences, in our DFT code (180 atoms): 350 s on 8 vCPUs (AMD EPYC).", "single points in r²SCAN, HSE06, DD-PBE0, HISS, with the search for lower states, in our DFT code (180 atoms): 145 s on one H200.", "single points in HSE06, with the search for lower states, in our DFT code (180 atoms): 43 s on one H200."]}